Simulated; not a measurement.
{"formula": "La4Sn2Si", "space_group": "C2/m", "property": "magnetic ground state among collinear orders", "method": {"name": "r²SCAN", "program": "dft", "known_error": "On metals with no moment on V to Ni or in an f shell in our tests, it told rightly whether a magnet has a net moment or is an antiferromagnet in 4 of 7, gave moments to 7 of 18 that have no magnetic order, and made weak magnets' moments several times too large. Its competing phases and elements may have used any of our builds. Put on one zero, their energies agreed within 0.13 meV per atom in nine of ten, but about one magnetic run in fifty ended in another state."}, "notes": ["The moments are spins alone, and a site's is that within a sphere whose radius is about 0.4 of its atom's shortest bond.", "A label such as La1 counts that element's sites, in the structure's order.", "The values with spin–orbit coupling rest on a further run, with no atom moved and the spins started along c. All the others leave it out.", "The polarisation is averaged over about 0.1 eV."], "caution": "Some of these results are doubtful; see the notes after them.", "values": {"magnetic_order": "ferromagnetic", "kind_of_order_is_decided_in_this_method": true, "net_moment_μB_per_formula_unit": 1.45, "magnetisation_T": 0.075, "site_moments_μB": {"La1": 0.12, "La2": 0.1, "Si": -0.03}, "spin_polarisation_at_fermi_level_percent": 33, "with_spin_orbit": {"net_spin_moment_μB_per_formula_unit": 1.33}, "without_it_on_the_same_k_points": {"net_spin_moment_μB_per_formula_unit": 1.33}, "list_of_orders": [{"order": "parallel spins", "energy_meV_per_magnetic_atom": 0}, {"order": "no moments", "energy_meV_per_magnetic_atom": 17.6}]}, "structure": {"cell": {"a": 11.986, "b": 4.776, "c": 9.23, "beta": 121.17}, "sites": [["La", "4i", 0.0847, 0, 0.3683], ["La", "4i", 0.3228, 0, 0.9331], ["Sn", "4i", 0.3641, 0, 0.3437], ["Si", "2a", 0, 0, 0]], "relaxed_in": "r²SCAN", "starting_structure": "a calculated one from the Alexandria database"}, "ground_state": {"method": "r²SCAN", "program": "dft", "energy_above_hull_meV_per_atom": 63}, "notes_on_the_results": {"notes": ["By their coarse meshes of k-points, the list's energies can be several meV off.", "DFT often gives a metal weak moments that the real one lacks, so this one's may not be real.", "This is the lowest state found from seven collinear starts. The list's distances and energies, per La, are from rougher runs with fewer k-points, on the structure relaxed from parallel spins. With the two compared states relaxed and with the full k-points, the best other state lies 11.6 meV per La higher."]}}